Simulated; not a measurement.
{"formula": "Nb0.5Ni0.5B", "space_group": "Cmcm", "property": "random alloy", "of": {"alloy": "Nb1-xNixB", "x": 0.5}, "method": {"name": "r²SCAN on a special quasirandom cell of 60 atoms, at 0 K and without the entropy of mixing", "program": "The DFT code, and icet 4.0 for the arrangement", "known_error": "We have no test on such alloys, and in our tests on eight alloys of two metals, the mixing energy missed the measured or fitted one by 17 meV per atom on average, and by 48 in Cu–Au."}, "notes": ["Neither end member was found to have moments, and the cell was calculated without spin.", "The formation energy is relative to bcc Nb, ferromagnetic fcc Ni and α-rhombohedral B."], "caution": "Some of these results are doubtful; see the notes after them.", "values": {"mixing_energy_meV_per_atom": 168.5, "interaction_parameter_eV_per_shared_site": 1.348, "formation_energy_eV_per_atom": -0.379, "density_g_per_cm3": 7.21, "volume_Å3_per_atom": 9.98, "volume_above_vegards_law_percent": 4.4}, "structure": {"cell": {"a": 3.178, "b": 8.188, "c": 3.069}, "sites": [[{"Nb": 0.5, "Ni": 0.5}, "4c", 0, 0.1429, 0.25], ["B", "4c", 0, 0.4464, 0.25]], "relaxed_in": "r²SCAN", "starting_structure": "one between the relaxed NbB and NiB, both begun in the structure of NbB, which is a measured one from the Crystallography Open Database"}, "ground_state": {"method": "r²SCAN", "program": "dft", "energy_above_hull_meV_per_atom": 292}, "notes_on_the_results": {"notes": ["The cell didn't keep the structure that is given, since its atoms lie 0.28 Å (rms) from their sites, so its values are those of a distorted form.", "Among measured and predicted phases the hull is of NbNiB2 (Pnma), and lies 123 meV per atom below the end members in this structure, from which the mixing energy is taken.", "The mixing energy takes the end members on the cell's own k-points, and would be 168.4 meV per atom with them on their usual meshes. In our tests on small cells of metals, the k-points left errors of up to 4 meV per atom in the mixing energy.", "The structure is the supercell's average, in NbB's symmetry, and the atoms lie up to 0.85 Å from its sites. A learned potential took the relaxation's first steps, and DFT finished it.", "The crystal lies 292 meV per atom above another structure of this formula, one from the Materials Project in space group Pnma. That structure has a formation energy of −0.671 eV per atom and 9.6 Å³ per atom, and is listed with 16 atoms in its primitive cell. On its own mesh of k-points, that structure's gap is zero in r²SCAN. The Materials Project or the COD lists a sample in that space group."]}, "run_times": {"this_property": ["r²SCAN single point, 4 runs (4 atoms): from 4 s (672 k-points, light settings) to 7 s (672 k-points, spin-polarised, light settings) on 4 vCPUs (AMD EPYC), summing to 22 s.", "r²SCAN relaxation (4 atoms, 864 k-points, 6 steps): 9 s on 4 vCPUs (AMD EPYC).", "r²SCAN relaxation (4 atoms, 4,400 k-points, 6 steps): 10 s on 16 vCPUs (AMD EPYC).", "r²SCAN single point with band energies (4 atoms, 972 k-points, bands at 704 k-points): 10 s on 4 vCPUs (AMD EPYC).", "The learned potential PET-OMat, first guess at the structure, which DFT may not use (4 atoms): 5 s on 4 vCPUs (AMD EPYC).", "r²SCAN single point, 6 runs (4 atoms): from 4 s (960 k-points, light settings) to 31 s (2,700 k-points) on 4 vCPUs (Intel Xeon), summing to 58 s.", "r²SCAN single point, 2 runs: 19 s (4 atoms, 2,700 k-points) and 3.5 min (60 atoms, 180 k-points) on 16 vCPUs (Intel Xeon).", "r²SCAN relaxation, 3 runs (4 atoms): from 7 s (576 k-points, 7 steps) to 9 s (1,200 k-points, 7 steps) on 4 vCPUs (Intel Xeon), summing to 24 s.", "r²SCAN relaxation, 2 runs: 13 s (4 atoms, 6,600 k-points, 9 steps) and 2.3 min (60 atoms, 80 k-points, 4 steps) on 16 vCPUs (Intel Xeon).", "r²SCAN single point with band energies (4 atoms, 1,440 k-points, bands at 1,002 k-points): 15 s on 4 vCPUs (Intel Xeon).", "The learned potential PET-MAD, relaxations of the shaken end members, with the choice of their supercell (60 atoms): 18 s on 4 vCPUs (AMD EPYC).", "icet and the learned potential PET-MAD, search for a special quasirandom structure, and its relaxation to start DFT from (60 atoms): 33 s on 4 vCPUs (AMD EPYC).", "r²SCAN relaxation, unconverged (60 atoms, 80 k-points, 7 steps): 5.7 min on 16 vCPUs (Intel Xeon).", "Together these used 3.5 vCPU-hours.", "Its runs, timed or not, include those on its pure end members."]}}